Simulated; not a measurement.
{"formula": "AgPdO(PO4)", "space_group": "P-1", "property": "magnetic ground state among collinear orders", "method": {"name": "r²SCAN", "program": "dft", "known_error": "On insulators without a U in our tests, it told rightly whether a magnet has a net moment or is an antiferromagnet in 124 of 135, missed measured ordered moments by 0.4 μB on average, and gave an order to 9 of 22 that really have none. Its competing phases and elements may have used any of our builds. Put on one zero, their energies agreed within 0.13 meV per atom in nine of ten, but about one magnetic run in fifty ended in another state."}, "notes": ["The moments are spins alone, and a site's is that within a sphere whose radius is about 0.4 of its atom's shortest bond.", "A label such as Pd2 counts that element's sites, in the structure's order."], "caution": "Some of these results are doubtful; see the notes after them.", "values": {"magnetic_order": "antiferromagnetic", "kind_of_order_is_decided_in_this_method": true, "net_moment_μB_per_formula_unit": 0.0, "site_moments_μB": {"Ag": [0.09, -0.09], "Pd2": [0.72, -0.72], "O2": [0.24, -0.24], "O3": [0.08, -0.08]}, "list_of_orders": [{"order": "parallel spins", "energy_meV_per_magnetic_atom": 0}, {"order": "spins opposed in none of the Pd–Pd pairs at 3.54 Å, half at 5.51 Å, half at 5.70 Å and none at 6.18 Å (0.5 μB on Pd)", "energy_meV_per_magnetic_atom": 13.1}, {"order": "spins opposed in none of the Pd–Pd pairs at 3.54 Å, half at 5.51 Å, half at 5.70 Å and all at 6.18 Å (0.5 μB on Pd)", "energy_meV_per_magnetic_atom": 17.0}, {"order": "parallel spins with other moments on Pd", "energy_meV_per_magnetic_atom": 29}, {"order": "spins opposed in all of the Pd–Pd pairs at 3.54 Å, half at 5.51 Å, half at 5.70 Å and none at 6.18 Å", "energy_meV_per_magnetic_atom": 48}]}, "structure": {"cell": {"a": 5.337, "b": 5.7, "c": 7.068, "alpha": 105.01, "beta": 105.74, "gamma": 103.17}, "sites": [["Ag", "2i", 0.3351, 0.6615, 0.2672], ["Pd", "1a", 0, 0, 0], ["Pd", "1b", 0, 0, 0.5], ["P", "2i", 0.3239, 0.6989, 0.7619], ["O", "2i", 0.1035, 0.6916, 0.871], ["O", "2i", 0.1202, 0.9361, 0.2655], ["O", "2i", 0.2633, 0.4266, 0.6145], ["O", "2i", 0.3219, 0.8918, 0.6453], ["O", "2i", 0.3878, 0.2295, 0.0675]], "relaxed_in": "r²SCAN", "starting_structure": "a calculated one from the Alexandria database"}, "ground_state": {"method": "r²SCAN", "program": "dft", "energy_above_hull_meV_per_atom": 44}, "notes_on_the_results": {"notes": ["By their coarse meshes of k-points, the list's energies can be several meV off.", "The crystal's relaxation began in space group C2/c with 16 atoms in the primitive cell, and didn't keep that symmetry.", "Spins are parallel out to 5.34 Å, and opposed in all of the Pd2–Pd2 pairs at 5.70 Å and in all at 6.86 Å. The spins form alternating (0 1 −1) layers, 5.0 Å apart.", "This is the lowest state found from 13 collinear starts. The list's distances and energies, per magnetic atom, are from rougher runs with fewer k-points, on the structure relaxed from parallel spins. The order that ends lowest has half at 5.51 Å opposed. With the two compared states relaxed and with the full k-points, this state lies 5.3 meV per magnetic atom below parallel spins. The list leaves out further states, from +32 up. The atoms that count as magnetic here are half of the Pd.", "Without a U, the gap in r²SCAN of a compound with moments on an open d shell can be several times too narrow."]}}